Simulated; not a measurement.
{"formula": "Ba5PtAg", "space_group": "P2_1/m", "property": "relaxed structure and formation energy", "method": {"name": "r²SCAN", "program": "our DFT code", "known_error": "On alloys and other crystals with few anions or none in our tests, it missed measured formation enthalpies by 0.05 eV per atom and volumes by 1.5% on average. Its competing phases and elements may have used any of our builds. Put on one zero, their energies agreed within 0.13 meV per atom in nine of ten, but about one magnetic run in fifty ended in another state."}, "notes": ["The values with spin–orbit coupling rest on a further run, with no atom moved and the spins started along c. All the others leave it out. In our tests on six compounds, our DFT code and VASP differed by 0.01 eV per atom on average in the coupling's effect on the formation energy.", "The hull is built from a list of measured and predicted phases of these elements, in the same method. Most of those were relaxed by a learned potential and then loosely by DFT, which in a few left the potential's cell as it was.", "In our tests the cohesive energies of 22 transition metals missed by 0.4 eV per atom on average, and a compound carries its elements' errors in proportion.", "The states at the Fermi level are averaged over about 0.1 eV.", "A label such as Ba1 counts that element's sites, in the structure's order.", "The formation energy is relative to bcc Ba, fcc Pt and fcc Ag.", "Our list of phases has no other structure of this formula, so none was compared.", "r²SCAN can give a metal moments that are too large, or that the real one lacks, and can choose the wrong order."], "caution": "Some of these results are doubtful; see the notes after them.", "values": {"formation_energy_eV_per_atom": -0.361, "energy_above_hull_meV_per_atom": 47, "cohesive_energy_eV_per_atom": 3.04, "band_gap_eV": 0.0, "states_at_fermi_level_per_eV_per_atom": 0.91, "unenhanced_sommerfeld_coefficient_mJ_per_K2_per_mol_of_atoms": 2.14, "density_g_per_cm3": 4.83, "volume_Å3_per_atom": 48.64, "magnetic_order": "ferromagnetic", "kind_of_order_is_decided_in_this_method": false, "net_moment_μB_per_formula_unit": 0.44, "formation_energy_with_spin_orbit_eV_per_atom": -0.34, "band_gap_with_spin_orbit_eV": 0.0, "states_at_fermi_level_with_spin_orbit_per_eV_per_atom": 0.9, "dimensions_of_bonding": 3, "is_polar": false, "nearest_neighbours_Å": {"Ba–Pt": 3.09, "Ba–Ag": 3.4}, "neighbours": {"Ba1": "2 Ag at 3.43 Å (87° apart) and 10 Ba at 4.05 to 4.69 Å", "Ba2": "2 Pt at 3.11 Å (98° apart) and 9 Ba at 4.13 to 4.59 Å", "Ba3": "1 Pt at 3.09 Å and 2 Ag at 3.65 Å", "Ba4": "3 Pt (2 at 3.15 and 1 at 3.20 Å), 9 Ba at 4.13 to 4.55 Å and 1 Ag at 4.37 Å", "Ba5": "3 Ag (1 at 3.40 and 2 at 3.57 Å) and 7 Ba at 3.99 to 4.44 Å", "Pt": "6 Ba at 3.09 to 3.20 Å [octahedron, angles 83 to 98°]", "Ag": "8 Ba (7 at 3.40 to 3.65 and 1 at 4.37 Å)"}, "lowest_mixture_of_other_formulas": [{"formula": "Ba4Pt", "space_group": "P2/m", "share_of_atoms": 0.714, "formation_energy_eV_per_atom": -0.463, "structure_is_from": "OQMD"}, {"formula": "BaAg", "space_group": "Pnma", "share_of_atoms": 0.286, "formation_energy_eV_per_atom": -0.267, "structure_is_from": "the Materials Project"}], "energy_above_that_mixture_meV_per_atom": 47}, "structure": {"cell": {"a": 10.874, "b": 4.695, "c": 13.348, "beta": 87.9}, "sites": [["Ba", "2e", 0.019, 0.25, 0.143], ["Ba", "2e", 0.3334, 0.25, 0.777], ["Ba", "2e", 0.3459, 0.25, 0.351], ["Ba", "2e", 0.6482, 0.25, 0.9409], ["Ba", "2e", 0.8826, 0.25, 0.4295], ["Pt", "2e", 0.5025, 0.25, 0.1533], ["Ag", "2e", 0.9066, 0.25, 0.6824]], "relaxed_in": "r²SCAN", "before_relaxation": {"source": "a calculated one from the Alexandria database", "space_group": "P2_1/m", "cell": {"a": 9.268, "b": 4.819, "c": 14.721, "beta": 92.35}, "sites": [["Ba", "2e", 0.0653, 0.25, 0.1601], ["Ba", "2e", 0.3504, 0.25, 0.7808], ["Ba", "2e", 0.361, 0.25, 0.3658], ["Ba", "2e", 0.6682, 0.25, 0.9796], ["Ba", "2e", 0.8552, 0.25, 0.428], ["Pt", "2e", 0.4425, 0.25, 0.1482], ["Ag", "2e", 0.933, 0.25, 0.6658]]}}, "notes_on_the_results": {"notes": ["DFT reaches this structure both by itself and after a learned potential has taken the relaxation's first steps. No distortion of lower symmetry was looked for, except any that an order of spins or orbitals brings, so the crystal may be unstable against one.", "The crystal's relaxation moved far from the starting structure.", "The magnetic order is undecided, since no order with opposed spins was tried."]}, "run_times": {"relaxation_and_ground_state": ["The learned potential PET-MAD, first guess at the structure, which DFT may not use (14 atoms): 13 s on 4 vCPUs (AMD EPYC).", "Our DFT code, r²SCAN single point, 4 runs (14 atoms): from 32 s (48 k-points, light settings) to 1.9 min (16 k-points, spin-polarised) on 4 vCPUs (Intel Xeon), summing to 4.8 min.", "Our DFT code, r²SCAN single point, 3 runs (14 atoms, spin-polarised, light settings): from 21 s to 33 s (both of those: 56 k-points) on 16 vCPUs (AMD EPYC), summing to 82 s.", "Our DFT code, r²SCAN relaxation, 9 runs (14 atoms): from 17 s (140 k-points, 2 steps) to 3.5 min (140 k-points, spin-polarised, 5 steps) on 16 vCPUs, summing to 11 min.", "Our DFT code, r²SCAN single point with band energies (14 atoms, 140 k-points, bands at 117 k-points, spin-polarised): 98 s on 16 vCPUs (AMD EPYC).", "Our DFT code, r²SCAN single point with density of states (14 atoms, 30 k-points, 240-point k-mesh for the density of states, spin-polarised): 42 s on 16 vCPUs (AMD EPYC).", "Our DFT code, r²SCAN+SOC single point with density of states (14 atoms, 30 k-points, 240-point k-mesh for the density of states): 3.1 min on 16 vCPUs (AMD EPYC).", "Together these used 5.0 vCPU-hours."]}}